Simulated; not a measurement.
{"formula": "ZrAgInGa", "space_group": "Pmmm", "property": "Bader charges", "method": {"name": "r²SCAN, with Bader's analysis of the density", "program": "our DFT code", "known_error": "In our tests on over 100 crystals, our DFT code's and VASP's mean charges of an element differed by 0.01 e in the median, and by about 0.3 e at most, in perchlorates, where our DFT code's match a calculation with all the electrons."}, "notes": ["A Bader charge is not an oxidation state: in a salt it's usually smaller, and in an alloy it also counts how the atoms share the space.", "Our own script averages the atoms' charges, and gives any maximum of the density on a bond between two like atoms of a non-metal or metalloid to those atoms.", "Electrons between the atoms, as in an electride, count as an atom's unless the density has a maximum there."], "values": {"mean_charges_e": {"Zr": 1.34, "Ag": -0.63, "In": -0.15, "Ga": -0.56}, "mean_basin_volumes_Å3": {"Zr": 15.7, "Ag": 20.4, "In": 20.8, "Ga": 19.7}}, "structure": {"cell": {"a": 4.115, "b": 4.158, "c": 4.478}, "sites": [["Zr", "1a", 0, 0, 0], ["Ag", "1g", 0, 0.5, 0.5], ["In", "1d", 0.5, 0, 0.5], ["Ga", "1f", 0.5, 0.5, 0]], "relaxed_in": "r²SCAN", "starting_structure": "a calculated one from the Alexandria database"}, "ground_state": {"method": "r²SCAN", "program": "our DFT code", "energy_above_hull_meV_per_atom": 61, "magnetic_order": "none"}, "run_times": {"this_property": ["Our DFT code, r²SCAN single point with Bader charges (4 atoms, 2,560 k-points): 35 s on 4 vCPUs (AMD EPYC)."]}}